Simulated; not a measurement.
{"formula": "Na3GaAs2", "space_group": "Ibam", "property": "effective masses", "method": {"name": "r²SCAN+rVV10 without spin–orbit coupling or phonons, as the bare bands' conductivity masses, averaged over each edge's carriers at 300 K", "program": "The DFT code and BoltzTraP2 26.3.1", "known_error": "In our tests against HSE06 with spin–orbit coupling, r²SCAN's mean masses were 8% off for the electrons of 12 semiconductors and 13% off for the holes of nine, which were mostly too light."}, "notes": ["A carrier's mass is the harmonic mean over directions.", "The distance to the next band is the least at one k-point, among the states within 0.1 eV of the edge.", "Coordinates of k are in the reciprocal axes of the conventional cell.", "The remaining notes are on the crystal's structure and ground state.", "The gap in r²SCAN+rVV10 is typically 20 to 30% too narrow, by our tests."], "caution": "Some of these results are doubtful; see the notes after them.", "values": {"electron_mass_mₑ": 0.58, "electron_masses_by_direction_mₑ": {"along a": 0.53, "along c": 0.6, "along b": 0.61}, "electron_density_of_states_mass_mₑ": 0.91, "effective_density_of_conduction_states_at_300_K_per_cm3": 2.2e+19, "conduction_bottom_at": "near k = (0, 1, 0.2)", "distance_to_the_next_conduction_band_eV": 0.59, "hole_mass_mₑ": 1.2, "hole_masses_by_direction_mₑ": {"along c": 0.77, "along b": 1.6, "along a": 2.0}, "hole_density_of_states_mass_mₑ": 2.8, "effective_density_of_valence_states_at_300_K_per_cm3": 1.2e+20, "valence_top_at": "Γ", "distance_to_the_next_valence_band_eV": 0.0}, "structure": {"cell": {"a": 6.673, "b": 13.522, "c": 6.302}, "sites": [["Na", "4a", 0, 0, 0.25], ["Na", "8j", 0.2069, 0.3168, 0], ["Ga", "4b", 0.5, 0, 0.25], ["As", "8j", 0.2045, 0.6056, 0]], "relaxed_in": "r²SCAN+rVV10", "starting_structure": "a calculated one, made by putting other elements into a structure from the Materials Project or the Crystallography Open Database and relaxing it with the learned potential PET-OMat"}, "ground_state": {"method": "r²SCAN+rVV10", "program": "dft", "energy_above_hull_meV_per_atom": 3, "magnetic_order": "none"}, "notes_on_the_results": {"notes": ["HSE06 puts the conduction bottom at Γ, so the electrons' masses may differ from these."]}, "run_times": {"this_property": ["r²SCAN+rVV10 single point with band energies, 6 runs (12 atoms, 32 k-points): from 8 s (bands at 40 k-points) to 71 s (bands at 320 k-points) on 16 vCPUs (Intel Xeon), summing to 2.9 min.", "BoltzTraP2, band interpolation and Boltzmann transport (12 atoms, 6 bands, 628 irreducible k-points): 16 s on 4 vCPUs (Intel Xeon).", "Together these used 47 vCPU-minutes."]}}